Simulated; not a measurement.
{"material": "amorphous Ge₂₃Si₅Te₆₂Se₁₀", "family": "infrared chalcogenide glasses", "design": {"base": "Te", "second": "Se", "second_percent": 10, "third": "Ge", "third_percent": 23, "fourth": "Si", "fourth_percent": 5}, "nominal_atomic_percent": {"Ge": 23.0, "Se": 10.0, "Si": 5.0, "Te": 62.0}, "method": "A learned potential (a NEP) cooled 6 melts of about 100 atoms (starting temperature 1200 K) at 0.7 K/ps, under 0.3 GPa, and another, PET-MAD, annealed them. r²SCAN+rVV10 then relaxed each glass's atoms and volume at 0 K. The melts were cooled under a load, which was chosen to bring six trial glasses near their measured densities. So fast a quench leaves more disorder than a real glass has, and the composition may really crystallise or unmix. VASP then calculated the cells in r²SCAN+rVV10 at one k-point, without spin. A cell counts as relaxed if no force is over 0.15 eV/Å. A learned potential proposes how the ions follow a strain or a field, and directions in which it slides are pinned. That can leave one cell's modulus a fifth too high. The moduli are Voigt's averages, an upper bound. Neighbours are counted within 0.4 Å of the sum of their covalent radii but not across four-membered rings, and their means are over the atoms. The mean bond length averages each kind of bond's median. The formation energy is from the elements' crystals and molecules, whose runs had their own cutoff and k-meshes, with no correction. The electrons' responses are plain r²SCAN's. The spectrum is of independent electrons on a finer mesh, with the empty bands raised by HSE06's shift. Tauc's line is fitted where α is 100,000 to 400,000 per cm. The index is at 1550 nm, from that spectrum alone. The index leaves out the defects' absorption, below the Tauc gap or under 0.25 eV in r²SCAN. A nearly gapless cell's index can be a fifth from the others'.", "check_against_measurements": {"summary": "Against measurements on chalcogenide films and glasses, this method's mean error, and its root-mean-square error in a change, were: density 3% low and 4% (32 cases, and 1 with no value); Young's modulus 14% low and 20% (32 cases); index 7% high and 11% (18 cases); dielectric constant κ 4% high and 24% (8 cases, and 2 with no value); Tauc gap 22% low and 29% (27 cases). Over amorphous materials of all sorts, they were 1% high and 2% for 50 bond lengths, and 1% high and 13% for 53 coordination numbers. Between like materials the Tauc gap did no better than predicting no change. There were too few cases to judge dielectric constant κ. No formation energy or thermal conductivity was compared.", "properties": {"density": {"bar": "met", "least_change_taken_as_resolved": "10%"}, "Young's modulus": {"bar": "missed, with an error in a change of 20%, against a bar of 13% and 44% for predicting no change", "least_change_taken_as_resolved": "22%"}, "refractive index": {"bar": "missed, with an error in a change of 11%, against a bar of 3.5% and 22% for predicting no change", "least_change_taken_as_resolved": "13%"}, "mean bond length": {"bar": "missed, with an error in a change of 2.7% among films, against a bar of 2% and 22% for predicting no change", "least_change_taken_as_resolved": "4%"}, "mean coordination number": {"bar": "missed, with an error in a change of 13% (15% among films), against a bar of 10% and 69% for predicting no change", "least_change_taken_as_resolved": "17%"}}, "failed": {"Tauc gap, between like materials": "an error in a change of 29%, against a bar of 9% and 24% for predicting no change"}}, "remarks": ["Tauc's line is fitted to the cells' mean r²SCAN spectrum of independent electrons, raised by that much, where α is 100,000 to 400,000 cm⁻¹."], "density_g_per_cm3": {"mean": 5.122, "standard_error": 0.03, "cells": 6}, "youngs_modulus_gpa": {"mean": 19.506, "standard_error": 1.008, "cells": 6}, "refractive_index": {"mean": 3.869, "standard_error": 0.123, "cells": 4}, "static_dielectric_constant": {"mean": 20.165, "standard_error": 0.852, "cells": 4}, "tauc_gap_ev": {"mean": 0.788, "standard_error": 0.059, "cells": 4}, "mean_coordination": {"mean": 2.6, "standard_error": 0.014, "cells": 6}, "mean_bond_length_angstrom": {"mean": 2.615, "standard_error": 0.001, "cells": 6}, "formation_energy_ev_per_atom": {"mean": 0.01, "standard_error": 0.002, "cells": 6}, "reuss_lower_bound_on_youngs_modulus_gpa": 17.904, "neighbours": {"Ge": {"Ge": {"number": 0.174, "median_distance_angstrom": 2.512}, "Se": {"number": 0.558, "median_distance_angstrom": 2.412}, "Te": {"number": 3.007, "median_distance_angstrom": 2.633}}, "Se": {"Ge": {"number": 1.283, "median_distance_angstrom": 2.412}, "Si": {"number": 0.733, "median_distance_angstrom": 2.291}, "Te": {"number": 0.033, "median_distance_angstrom": 2.63}}, "Si": {"Ge": {"number": 0.033, "median_distance_angstrom": 2.455}, "Se": {"number": 1.467, "median_distance_angstrom": 2.291}, "Si": {"number": 0.067, "median_distance_angstrom": 2.44}, "Te": {"number": 2.433, "median_distance_angstrom": 2.53}}, "Te": {"Ge": {"number": 1.116, "median_distance_angstrom": 2.633}, "Si": {"number": 0.196, "median_distance_angstrom": 2.53}, "Te": {"number": 0.833, "median_distance_angstrom": 2.809}}}, "spectrum": {"note": "Near and below the gap it includes the defect states that so fast a quench leaves.", "photon_energy_ev": [0.3, 0.8, 1.3, 1.8, 2.3, 2.8, 3.3, 3.8], "epsilon_2": [0.0, 0.563, 5.15, 9.74, 11.965, 12.08, 11.097, 10.202]}, "notes_on_the_results": {"remarks": ["HSE06's highest filled and lowest empty levels at Γ, which may be a defect's, lie 0.92, 0.99, 0.88, 0.99 eV apart in the cells. It puts the six levels on each side of the gap 0.37 eV further apart, on average, than r²SCAN does.", "The cells' own indices are 3.595, 3.717, 4.106, 4.036, and those cells' mean density is 5.120 g/cm³.", "These cells' mean spectrum absorbs at the index's wavelength (α is about 6,000 cm⁻¹), so that figure is the real part."]}, "run_times": ["melt and quench on a learned NEP in LAMMPS, and an anneal on PET-MAD-S 1.6, 6 runs (100 atoms): 1,268 to 1,319 s each on 4 vCPUs (AMD EPYC).", "r²SCAN+rVV10 relaxation in VASP, 6 runs (100 atoms): 1,174 to 2,327 s each on 16 vCPUs (AMD EPYC, Intel Xeon).", "r²SCAN response to a field in VASP, 4 runs (100 atoms): 1,383 to 4,339 s each on 16 vCPUs (AMD EPYC, Intel Xeon).", "r²SCAN+rVV10 force constants in VASP, 4 runs (100 atoms): 738 to 1,265 s each on 16 vCPUs (AMD EPYC).", "r²SCAN+rVV10 elastic constants in VASP, 6 runs (100 atoms): 805 to 2,153 s each on 16 vCPUs (AMD EPYC, Intel Xeon).", "HSE06 levels in VASP, 4 runs (100 atoms): 195 to 296 s each on 16 vCPUs (AMD EPYC, Intel Xeon).", "r²SCAN optical spectrum in VASP, 4 runs (100 atoms): 422 to 807 s each on 16 vCPUs (AMD EPYC, Intel Xeon)."]}